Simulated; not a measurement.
{"property": "core-level binding energies and their shifts (XPS)", "surface": "bare Ge(100), with buckled dimers (p(2×2))", "species": "AlCl3 (aluminium trichloride), adsorbed whole. Its Al is bonded to 1 Ge of the surface; 1 of its Cl is bonded to 1 Ge of the surface.", "structure_from": "r²SCAN+rVV10 in our DFT code relaxed it, after a search with a learned potential. It's the lowest structure found in which the adsorbate stays whole, and its reactions, which may lead lower, weren't searched for. In that functional it lies at -1.78 eV from the clean slab and the free adsorbate.", "series": ["Core levels after adsorption of the methylaluminium chlorides on bare Ge(100), with buckled dimers (p(2×2)), changing the number of Cl", "Core levels after adsorption of compounds of Al on bare Ge(100), with buckled dimers (p(2×2)), changing the ligands", "Core levels after adsorption of the compounds MCl3 on bare Ge(100), with buckled dimers (p(2×2)), changing the central atom M", "Core levels after adsorption of AlCl3 on the bare (100) faces of group IV, changing the crystal", "Core levels after adsorption of AlCl3 on Ge(100), changing how the surface is ended"], "slab": "The slab was cut from the bulk crystal, with 7 atomic layers and an H-capped back. The lowest 2 layers and their H are held. Here its cell has 56 Ge, 16 H, Al and 3 Cl in all, on 1.28 nm², which makes 0.78 of the added species per nm². The p(2×2) buckling stands in for the real face's closely related c(4×2).", "definition": "A binding energy is the energy that takes one electron out of that atom's core shell, with the other electrons relaxed and the nuclei held, as in the main line of an X-ray photoelectron spectrum (XPS). It counts from the clean face's vacuum level, with the substrate's own lines held where they are on the clean face, as spectra are aligned in practice. A measured spectrum counts from the sample's Fermi level, and so lies several eV lower, so it's the distances between the lines here, the substrate's included, that compare with one. A shift is this line less the other, so that a positive one is a higher binding energy. Its initial-state part is the change in the depth of the shell's Kohn–Sham level without a hole, and its final-state part is the rest, which is negative where the hole is better screened. Satellites, multiplets and vibrations are left out.", "method": "Plane-wave PAW DFT in VASP 6.6.1, in r²SCAN, HSE06 and PBEsol, all on that one structure, with a cutoff of 450 eV, real-space projectors, Gaussian smearing of 0.05 eV, a shifted 2×2 mesh, and the Coulomb kernel cut off across the vacuum. The PAW files are Ge_d, H, Al_GW and Cl_GW. Each energy is the difference of two self-consistent total energies, with and without the hole (ΔSCF). The hole is spherical and has no spin, and the rest of the core is frozen. The runs have no spin. The electron leaves the slab. Our own classical correction turns the thin slab, with a hole in every cell, into a thick solid with one hole. It treats the hole as a charge in a layered dielectric (after Komsa and Pasquarello, Phys. Rev. Lett. 110, 095505, 2013), whose permittivity is the slab's own answer to a field in r²SCAN. With a hole the bands' fillings are held, with few or no empty bands, so VASP's warnings of too few bands and of their order are expected. The energy is minimised until a step gains under 3 meV, or for at most 16 steps (twice, if those still gain over 30), in PBEsol from the ground state's orbitals, and then in each other functional from the last one's. That aims at the state which grows out of the ground state, though where the hole pulls an empty level down, electrons can drift into it. Ge's 3d shell is in the valence, so a hole in its 3p shell stands in for one in 3d. HSE06 took one point of that mesh, plus r²SCAN's change from there to the whole mesh. Charges are Bader's, from critic2, and count the hole's own. They're only a rough guide to a shift, since a hole makes its atom's basin swell, and the border between two atoms of one element moves easily. So a species' gain of Bader electrons overstates what the hole draws from the slab, most of all where its atom is bonded to the surface. A bond here is a distance within about 0.4 Å of the sum of two covalent radii.", "scale": "The calculation gives only differences, so each functional is made to match one measured line of each element, which no shift depends on: Al 2p3/2 at 72.7 eV from the Fermi level in aluminium (as given by Preobrajenski et al., 2021), with HSE06 made to match r²SCAN on AlCl3 gas instead; Cl 2p3/2 at 207.39 eV in HCl gas (as given by Beach, 1985); Ge 3d5/2 at 36.85 eV in GeH4 gas (our estimate from the unresolved doublet's 36.9 eV in Perry and Jolly, 1973, on a later calibration). ", "known_errors": "Our lab check was on bare and ended faces of Si, Ge, diamond and SiC, small organic molecules on Si and Ge, and bare III–V faces. r²SCAN missed 31 measured shifts between two lines of one element in one sample by 0.12 eV on average, or 25% of their mean size (HSE06 by 0.12 eV and PBEsol by 0.14 eV), and by 0.6 at most, and had the right sign in 24 of the 25 of 0.2 eV or more. It missed 6 distances between lines of unlike elements by 0.17 eV on average, or 0.06% (HSE06 by 0.16 eV and PBEsol by 0.24 eV), and by 0.3 at most. In a change of those from one species or surface to another it missed by 0.23 eV, or 25% of the changes' mean size. That met our own marks. It had no case like this one, with such a species on this sort of substrate, so these values' errors may be larger. The scale of Al is set in a metallic crystal, and carries over to other materials less well. On such scales r²SCAN's binding energies of gases were off from measurements by -0.1 to +0.1 eV for Sn, -1.2 to -0.3 eV for Ti, -1.1 to -0.3 eV for Cr, +0.3 to +0.4 eV for Fe and +0.2 to +0.9 eV for Co (at most 0.3%), and no other element was tested. A distance between such a line and another element's has that error too, and shifts between like compounds should be surer. On the molecules by which we chose the PAW files, r²SCAN's shifts differed on average from those of all-electron PySCF, whose whole core relaxes, by 0.15 eV for Al (6%; 6 molecules; 0.09 eV in the final-state part alone), 0.09 eV for Cl (3%; 7 molecules; 0.03 eV in the final-state part alone) and 0.04 eV for Ge (1%; 5 molecules; 0.10 eV in the final-state part alone). In tests on a few insulators and semiconductors, a line moved by 0.03 eV on average and 0.16 at most with the holes twice as far apart, at the same coverage (21 holes, in PBEsol); by 0.03 eV on average and 0.10 at most with a thicker slab (9 holes, in PBEsol); by 0.01 eV on average and 0.08 at most with a finer k-mesh (15 holes, in PBEsol); by 0.03 eV on average and 0.13 at most with a cutoff of 600 eV and exact projectors (9 holes, in r²SCAN). No shift of a surface species from a free molecule was checked against measurements, and such a one also has the error of the face's vacuum level. The lines are for this coverage, and include the field of the species in the other cells. In three PBEsol tests outside metals, a quarter of the coverage moved a line by 0.14 to 0.37 eV, or 14 to 27% of the species' change to the vacuum level. A line also depends on its structure: bonds 0.02 Å shorter moved one molecule's Hf 4f by 0.22 eV.", "substrate": {"about": "Its own lines are of a hole on one atom near the clean slab's middle, which is only 4 Å under its outermost atoms, moved by their initial-state shifts to the mean of that element's atoms there.", "binding_energy_eV": {"Ge 3d5/2": {"r²SCAN": 33.8, "HSE06": 33.82, "PBEsol": 33.82}}, "standard_deviation_of_those_atoms'_levels_in_r²SCAN_eV": {"Ge": 0.07}, "electronic_permittivity_in_the_slab's_middle_in_r²SCAN": 15.6, "change_of_the_vacuum_level_from_the_clean_face's_in_r²SCAN_eV": 0.71}, "lines": [{"line": "Al 2p3/2", "atom": "Al1", "which_is": "Al in AlCl3, bonded to 3 Cl, and to Ge of the surface", "atoms_like_it_with_itself": 1, "bond_lengths_ang": {"Cl": [2.1, 2.14, 2.29], "surface Ge": [2.49]}, "height_over_the_clean_face's_outermost_heavy_atom_ang": 1.7, "binding_energy_eV": {"r²SCAN": 79.1, "HSE06": 79.04, "PBEsol": 78.87}, "shifts": [{"from": "free AlCl3's Al bonded to 3 Cl", "eV": {"r²SCAN": -3.53, "HSE06": -3.6, "PBEsol": -3.54}, "initial-state_part_in_r²SCAN_eV": -1.1, "final-state_part_in_r²SCAN_eV": -2.43}], "in_r²SCAN": {"bader_charge_without_and_with_the_hole_e": [2.26, 1.88], "species'_gain_of_bader_electrons_with_the_hole": 0.9, "correction_for_the_hole's_images_already_included_eV": 2.59}}, {"line": "Cl 2p3/2", "atom": "Cl2", "which_is": "Cl in AlCl3, bonded to Al, and to Ge of the surface", "atoms_like_it_with_itself": 1, "bond_lengths_ang": {"Al": [2.29], "surface Ge": [2.48]}, "height_over_the_clean_face's_outermost_heavy_atom_ang": 1.5, "binding_energy_eV": {"r²SCAN": 204.0, "HSE06": 203.95, "PBEsol": 203.94}, "shifts": [{"from": "free AlCl3's Cl bonded to Al", "eV": {"r²SCAN": -2.43, "HSE06": -2.48, "PBEsol": -2.5}, "initial-state_part_in_r²SCAN_eV": 0.13, "final-state_part_in_r²SCAN_eV": -2.56}], "in_r²SCAN": {"bader_charge_without_and_with_the_hole_e": [-0.71, -0.04], "species'_gain_of_bader_electrons_with_the_hole": 0.31, "correction_for_the_hole's_images_already_included_eV": 2.53}}, {"line": "Cl 2p3/2", "atom": "Cl3", "which_is": "Cl in AlCl3, bonded to Al", "atoms_like_it_with_itself": 2, "bond_lengths_ang": {"Al": [2.1]}, "height_over_the_clean_face's_outermost_heavy_atom_ang": 3.5, "binding_energy_eV": {"r²SCAN": 203.6, "HSE06": 203.55, "PBEsol": 203.58}, "shifts": [{"from": "free AlCl3's Cl bonded to Al", "eV": {"r²SCAN": -2.83, "HSE06": -2.88, "PBEsol": -2.86}, "initial-state_part_in_r²SCAN_eV": -1.21, "final-state_part_in_r²SCAN_eV": -1.62}], "in_r²SCAN": {"bader_charge_without_and_with_the_hole_e": [-0.8, 0.02], "species'_gain_of_bader_electrons_with_the_hole": 0.27, "range_of_the_like_atoms'_initial-state_shifts_from_this_one_eV": [0.0, 0.33], "correction_for_the_hole's_images_already_included_eV": 2.97}}, {"line": "Ge 3d5/2", "atom": "Ge4", "which_is": "surface Ge bonded to 3 Ge, and to Cl of the species", "atoms_like_it_with_itself": 1, "bond_lengths_ang": {"Ge": [2.45, 2.49, 2.58], "species Cl": [2.48]}, "height_over_the_clean_face's_outermost_heavy_atom_ang": -0.6, "binding_energy_eV": {"r²SCAN": 34.19, "HSE06": 34.28, "PBEsol": 34.16}, "shifts": [{"from": "the substrate's own line", "eV": {"r²SCAN": 0.39, "HSE06": 0.46, "PBEsol": 0.34}, "initial-state_part_in_r²SCAN_eV": 0.3, "final-state_part_in_r²SCAN_eV": 0.09}], "in_r²SCAN": {"bader_charge_without_and_with_the_hole_e": [0.24, 0.01], "correction_for_the_hole's_images_already_included_eV": 2.24}}, {"line": "Ge 3d5/2", "atom": "Ge5", "which_is": "surface Ge bonded to 3 Ge, and to Al of the species", "atoms_like_it_with_itself": 1, "bond_lengths_ang": {"Ge": [2.46, 2.47, 2.49], "species Al": [2.49]}, "height_over_the_clean_face's_outermost_heavy_atom_ang": -0.3, "binding_energy_eV": {"r²SCAN": 33.6, "HSE06": 33.68, "PBEsol": 33.64}, "shifts": [{"from": "the substrate's own line", "eV": {"r²SCAN": -0.2, "HSE06": -0.14, "PBEsol": -0.18}, "initial-state_part_in_r²SCAN_eV": -0.23, "final-state_part_in_r²SCAN_eV": 0.03}], "in_r²SCAN": {"bader_charge_without_and_with_the_hole_e": [-0.43, -0.66], "correction_for_the_hole's_images_already_included_eV": 2.25}}], "agreement_of_the_functionals": {"shifts_whose_sign_they_agree_on": 5, "shifts_whose_sign_they_disagree_on": 0, "their_mean_span": "0.07 eV, or 4% of the shifts' mean size"}, "clean_face's_top_atoms'_binding_energies_in_r²SCAN_eV": ["Ge bonded to 3 Ge, 0.0 Å deep: 33.29", "Ge bonded to 4 Ge, 1.6 Å deep: 33.65", "Ge bonded to 3 Ge, 0.8 Å deep: 33.86"], "structure": {"about": "In Å, with z along the outward normal. The atoms with lines are numbered, and the rest of the species and the slab's nearest atoms follow.", "cell_ang": [[11.313, 0.0, 0.0], [0.0, 11.313, 0.0], [0.0, 0.0, 24.0]], "atoms": ["Al1 0.00 0.00 0.00", "Cl2 1.77 1.44 -0.15", "Cl3 0.20 -0.96 1.85", "Ge4 2.96 1.17 -2.31", "Ge5 0.09 -1.42 -2.04", "Cl -1.74 1.22 -0.25", "Ge 1.01 0.32 -3.52", "Ge -1.80 -2.38 -3.31", "Ge 3.91 3.27 -3.23", "Ge 1.77 -3.19 -2.55", "Ge 4.75 -0.57 -1.63", "Ge 7.34 2.53 -2.49", "Ge 5.18 1.88 -4.84", "Ge 2.41 -1.00 -4.99"]}, "run_times": ["the ground state of a slab in VASP, in PBEsol and then r²SCAN, with its answer to a field (76 atoms): 1,455 s on 16 vCPUs (AMD EPYC).", "the ground state of a slab in VASP, in PBEsol and then r²SCAN and then HSE06 (76 atoms): 3,201 s on 16 vCPUs (AMD EPYC).", "a core hole of a slab in VASP, in PBEsol and then r²SCAN, 5 runs (76 atoms): 527 to 688 s each on 16 vCPUs (AMD EPYC, Intel Xeon).", "a core hole of a slab in VASP, in PBEsol and then r²SCAN and then HSE06, 5 runs (76 atoms): 1,128 to 2,799 s each on 16 vCPUs (AMD EPYC, Intel Xeon)."]}